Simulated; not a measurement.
{"formula": "CaCo2O4", "space_group": "Pnma", "property": "quasiparticle band gap", "method": {"name": "G₀W₀ from r²SCAN with the DFT code's correction for the incomplete basis, without phonons or spin–orbit coupling", "program": "The DFT code, with the basis correction from", "known_error": "In our tests on 9 compounds of Fe, Co or Ni, G₀W₀ from r²SCAN with the basis correction and the self-energy's diagonal alone missed 9 measured band gaps by 0.3 eV on average (by 35% in the median) and by 0.4 at worst, and was too wide in 8 and too narrow in 1. Spin–orbit coupling was included in 7 of those tests."}, "notes": ["If the gap lies between d levels of Co, it is among the least sure in GW, and can change by over 0.5 eV with the functional that GW starts from.", "Coordinates of k are in the reciprocal axes of the conventional cell.", "The remaining notes are on the crystal's structure and ground state.", "A real form can lie above another if it is made at high pressure or temperature. DFT can also misrank two forms, as r²SCAN puts rutile above anatase, and hcp Co above bcc."], "caution": "Some of these results are doubtful; see the notes after them.", "structure": {"cell": {"a": 8.787, "b": 2.898, "c": 10.268}, "sites": [["Ca", "4c", 0.2386, 0.25, 0.1638], ["Co", "4c", 0.0559, 0.25, 0.3884], ["Co", "4c", 0.0839, 0.25, 0.9024], ["O", "4c", 0.0809, 0.25, 0.5719], ["O", "4c", 0.3023, 0.25, 0.8454], ["O", "4c", 0.3861, 0.25, 0.5238], ["O", "4c", 0.4688, 0.25, 0.2878]], "relaxed_in": "r²SCAN+U (U = 2.3 eV on Co)", "starting_structure": "a calculated one from the Materials Project"}, "values": {"band_gap_eV": 2.1, "gap_type": "indirect, but nearly direct", "valence_top_at": "zone-boundary point k = (0.5, 0, 0)", "conduction_bottom_at": "Γ", "least_direct_gap_eV": 2.11, "least_direct_gap_at": "Γ", "numerical_error_eV": 0.25, "quasiparticle_weight_at_valence_top": 0.66, "quasiparticle_weight_at_conduction_bottom": 0.67, "gap_between_the_same_states_in_r²SCAN_eV": 1.29, "gap_between_the_same_states_with_bare_exchange_eV": 16.3}, "ground_state": {"method": "r²SCAN+U", "program": "dft", "energy_above_hull_meV_per_atom": 39, "band_gap_eV": 2.16, "magnetic_order": "none"}, "notes_on_the_results": {"notes": ["G₀W₀ starts from r²SCAN without the U, whose gap on this structure is 1.27 eV.", "Other k-points, in another valley or along a flat band, lie so near an edge in energy that whether the gap is direct is too close to tell. Taken at face value, the valence band is 0.01 eV lower at Γ than at the zone-boundary point k = (0.5, 0, 0).", "In r²SCAN+U the valence-band top is at Γ, where G₀W₀'s band is too near its own top to tell which is higher.", "On 24 k-points, with the screening and the empty bands cut off at 100 eV, G₀W₀'s gap is an unconverged 2.27 eV between the final edge states. Extrapolating the mesh, from 10 and 24 points, changes that by 0.00 eV. The DFT code's own correction for the incomplete basis, taken from two further runs on that finer mesh, one without it and one with it and with the program's own choice of bands and screening cutoff, changes it by −0.17 eV. The numerical error is about ±0.25 eV, mostly from the basis. The basis's share of that error isn't measured for this crystal, but is taken as 40% of the correction, and at least 0.25 eV.", "The compact d levels of Co converge very slowly with the basis in GW, so where they form a band edge, the gap rests on the DFT code's correction for that basis, and may be off by a few tenths of an eV. Its accuracy isn't established for Co, where the error may be larger.", "As is usual, this G₀W₀ takes only the self-energy's diagonal, and linearises the quasiparticle equation. The weights Z are from the runs without the basis correction.", "The DFT code gives the quasiparticle levels and their correction for the basis, and our own scripts extrapolate them in k-points and interpolate them onto a denser mesh of k-points.", "The remaining notes are on the crystal's structure and ground state.", "The crystal lies 39 meV per atom above another structure of this formula, one from the Materials Project in space group Pmmn."]}, "run_times": {"this_property": ["G₀W₀@r²SCAN quasiparticle energies with their ground state (28 atoms, 10 k-points, 730 bands, 100 eV screening cutoff): 2.7 min on 4 vCPUs (Intel Xeon).", "G₀W₀@r²SCAN quasiparticle energies with their ground state (28 atoms, 24 k-points, 730 bands, 100 eV screening cutoff): 2.5 min on 16 vCPUs (Intel Xeon).", "r²SCAN+U single point with band energies (28 atoms, 162 k-points, bands at 11 k-points): 16 s on 16 vCPUs (Intel Xeon).", "G₀W₀@r²SCAN quasiparticle energies without the basis correction, with their ground state (28 atoms, 24 k-points, 730 bands, 100 eV screening cutoff): 2.2 min on 16 vCPUs (Intel Xeon).", "G₀W₀@r²SCAN quasiparticle energies with the basis correction, with their ground state (28 atoms, 24 k-points, 540 bands, 100 eV screening cutoff): 2.8 min on 16 vCPUs (Intel Xeon).", "Together these used 2.3 vCPU-hours."]}}